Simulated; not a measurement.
{"formula": "Co5SiB2", "space_group": "I4/mcm", "property": "electric field gradients and quadrupole couplings", "method": {"name": "r²SCAN", "program": "dft", "known_error": "In our tests on 74 crystals, none a known magnet or with a U, 83 quadrupole couplings lay typically 10% from the measured ones, but small ones can be far off, and in four salts with nearly degenerate d orbitals Fe's Mössbauer splittings were mostly 1.6 to 3 times too large."}, "notes": ["The gradients are for atoms at rest. Vzz is the tensor's principal value of largest size. A coupling is the size of eQVzz/h, for the isotope's tabulated quadrupole moment Q (Stone, IAEA, INDC(NDS)-0833, 2021). A site's number counts its element's sites in the structure's order.", "The gradients are those of the magnetic state, whose order, uneven filling of the orbitals or slight distortion can give a site a gradient or an asymmetry that the structure's symmetry forbids. Where it makes a site's atoms differ, the largest is given. An NQR line leaves out the hyperfine field of that order, which would split it.", "The remaining notes are on the crystal's structure and ground state.", "r²SCAN puts the magnetic metals Cr, Fe and Co too low in energy beside many of their compounds, so one that has been made can seem unstable, most of all where that element is among its competing phases.", "r²SCAN can give a metal moments that are too large, or that the real one lacks, and can choose the wrong order."], "caution": "Some of these results are doubtful; see the notes after them.", "structure": {"cell": {"a": 5.504, "c": 9.757}, "sites": [["Co", "4c", 0, 0, 0], ["Co", "16l", 0.1624, 0.6624, 0.137], ["Si", "4a", 0, 0, 0.25], ["B", "8h", 0.3727, 0.8727, 0]], "relaxed_in": "r²SCAN", "starting_structure": "a calculated one, made by putting other elements into a structure from the Materials Project or the Crystallography Open Database and relaxing it with the learned potential PET-OMat"}, "values": {"sites": {"Co1": {"Vzz_1e21_V_per_m2": 2.03, "asymmetry": 0.0, "isotope": "59Co", "quadrupole_coupling_size_MHz": 20.7, "highest_NQR_line_MHz": 4.43}, "Co2": {"Vzz_1e21_V_per_m2": -3.96, "asymmetry": 0.65, "isotope": "59Co", "quadrupole_coupling_size_MHz": 40.2, "highest_NQR_line_MHz": 8.24}, "Si": {"Vzz_1e21_V_per_m2": 0.84, "asymmetry": 0.0}, "B": {"Vzz_1e21_V_per_m2": 0.3, "asymmetry": 0.32, "Vzz_axis": "at right angles to c (towards a neighbouring B)", "isotope": "11B", "quadrupole_coupling_size_MHz": 0.296, "highest_NQR_line_MHz": 0.151}}}, "ground_state": {"method": "r²SCAN", "program": "dft", "energy_above_hull_meV_per_atom": 17, "magnetic_order": "ferromagnetic", "kind_of_order_is_decided_in_this_method": false}, "notes_on_the_results": {"notes": ["By Löwdin's projections, B's p orbital along the axis of Vzz holds 0.88 electrons, and the two across it 0.98 each on average. These counts move charge from anions to cations, so they compare only between sites with like neighbours, and to about 0.03 electron. In our tests an imbalance of under 0.2 electron followed the gradient poorly.", "At Co1, Co2 and Si, a coarser mesh of k-points may change the gradient by up to a quarter, or by 0.04 × 10²¹ V/m² where it is small.", "The remaining notes are on the crystal's structure and ground state.", "The magnetic order is undecided, since the lowest states are too close to rank with confidence."]}, "run_times": {"this_property": ["r²SCAN single point with electric field gradients, 2 runs (16 atoms, spin-polarised): 38 s (600 k-points) and 67 s (1,600 k-points) on 16 vCPUs (AMD EPYC).", "r²SCAN single point (16 atoms, 600 k-points, spin-polarised): 42 s on 16 vCPUs (AMD EPYC).", "Together these used 39 vCPU-minutes."]}}